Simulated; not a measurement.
{"formula": "Yb(CH3ON)2(HCO2)3", "space_group": "C2", "property": "electric field gradients and quadrupole couplings", "method": {"name": "r²SCAN", "program": "dft", "known_error": "In our tests on 74 crystals, none a known magnet or with a U, 83 quadrupole couplings lay typically 10% from the measured ones, but small ones can be far off, and in four salts with nearly degenerate d orbitals Fe's Mössbauer splittings were mostly 1.6 to 3 times too large."}, "notes": ["The gradients are for atoms at rest. Vzz is the tensor's principal value of largest size. A coupling is the size of eQVzz/h, for the isotope's tabulated quadrupole moment Q (Stone, IAEA, INDC(NDS)-0833, 2021). A site's number counts its element's sites in the structure's order.", "Spin–orbit coupling is left out, which can move the gradients at and beside Yb. In our tests it moved some heavy elements' by next to nothing, and Bi's in Bi₂Se₃ by over half.", "The gradients are those of the magnetic state, whose order, uneven filling of the orbitals or slight distortion can give a site a gradient or an asymmetry that the structure's symmetry forbids. Where it makes a site's atoms differ, the largest is given. An NQR line leaves out the hyperfine field of that order, which would split it.", "Our tests had no ²H, and no ¹⁴N in a molecule. Where water or a CH₃, NH₃ or NH₄ group turns, a measured coupling is an average, and can be far smaller.", "The remaining notes are on the crystal's structure and ground state.", "Another structure of this formula may hold other molecules, as an isomer does, and then isn't a form of the same compound.", "r²SCAN binds trivalent Yb too weakly, by about 0.6 eV for each Yb atom beyond its usual error, and divalent YbCl₂ by 0.4, in our tests against measurement. It also puts Yb's filled 4f levels too high, which narrows the gap of a compound of divalent Yb or closes it.", "Beside the open 4f shell of trivalent Ce, Eu or Yb, the gap in r²SCAN usually opens at the 4f levels, and was 4 to 8 times too narrow in our tests on five oxides.", "With spin–orbit coupling a gap in r²SCAN is usually too narrow, so it needn't be nearer the real one than the gap without.", "r²SCAN can choose the wrong magnetic order, or give one to a crystal that really has none."], "caution": "The crystal's structure or ground state is in some doubt; see the notes after the results.", "values": {"sites": {"N": {"Vzz_1e21_V_per_m2": -5.3, "asymmetry": 0.25, "Vzz_axis": "at 89° to the line to its nearest atom, an H", "isotope": "14N", "quadrupole_coupling_size_MHz": 2.62, "highest_NQR_line_MHz": 2.13}, "H1": {"Vzz_1e21_V_per_m2": 2.66, "asymmetry": 0.06, "isotope": "2H", "quadrupole_coupling_size_MHz": 0.184, "highest_NQR_line_MHz": 0.141}, "H2": {"Vzz_1e21_V_per_m2": 2.62, "asymmetry": 0.07, "isotope": "2H", "quadrupole_coupling_size_MHz": 0.181, "highest_NQR_line_MHz": 0.139}, "H3": {"Vzz_1e21_V_per_m2": 3.4, "asymmetry": 0.15, "isotope": "2H", "quadrupole_coupling_size_MHz": 0.235, "highest_NQR_line_MHz": 0.185}, "H4": {"Vzz_1e21_V_per_m2": 2.56, "asymmetry": 0.03, "isotope": "2H", "quadrupole_coupling_size_MHz": 0.177, "highest_NQR_line_MHz": 0.134}, "H5": {"Vzz_1e21_V_per_m2": 3.17, "asymmetry": 0.16, "isotope": "2H", "quadrupole_coupling_size_MHz": 0.219, "highest_NQR_line_MHz": 0.173}, "Yb": {"Vzz_1e21_V_per_m2": null}, "C1": {"Vzz_1e21_V_per_m2": 4.55, "asymmetry": 0.57}, "C2": {"Vzz_1e21_V_per_m2": 3.96, "asymmetry": 0.46}, "C3": {"Vzz_1e21_V_per_m2": 4.15, "asymmetry": 0.46}, "O1": {"Vzz_1e21_V_per_m2": -11.6, "asymmetry": 0.63, "isotope": "17O", "quadrupole_coupling_size_MHz": 7.16, "highest_NQR_line_MHz": 2.02}, "O2": {"Vzz_1e21_V_per_m2": -12.2, "asymmetry": 0.75, "isotope": "17O", "quadrupole_coupling_size_MHz": 7.57, "highest_NQR_line_MHz": 2.09}, "O3": {"Vzz_1e21_V_per_m2": -12.6, "asymmetry": 0.45, "isotope": "17O", "quadrupole_coupling_size_MHz": 7.81, "highest_NQR_line_MHz": 2.26}, "O4": {"Vzz_1e21_V_per_m2": -11.6, "asymmetry": 0.73, "isotope": "17O", "quadrupole_coupling_size_MHz": 7.15, "highest_NQR_line_MHz": 1.98}}}, "structure": {"cell": {"a": 11.187, "b": 7.054, "c": 6.477, "beta": 108.84}, "sites": [["N", "4c", 0.1513, 0, 0.9656], ["H", "2a", 0, 0.3983, 0], ["H", "4c", 0.0088, 0.0279, 0.6802], ["H", "4c", 0.1248, 0.8628, 0.9671], ["H", "4c", 0.1884, 0.8394, 0.3771], ["H", "4c", 0.2212, 0.0567, 0.0934], ["Yb", "2b", 0, 0.4819, 0.5], ["C", "2a", 0, 0.553, 0], ["C", "4c", 0.0874, 0.1032, 0.7976], ["C", "4c", 0.239, 0.7748, 0.5363], ["O", "4c", 0.0047, 0.6368, 0.8307], ["O", "4c", 0.111, 0.2718, 0.7687], ["O", "4c", 0.1473, 0.3133, 0.3742], ["O", "4c", 0.1758, 0.6655, 0.6162]], "relaxed_in": "r²SCAN", "starting_structure": "a measured one from the Crystallography Open Database"}, "ground_state": {"method": "r²SCAN", "program": "dft", "energy_above_hull_meV_per_atom": 120, "magnetic_order": "ferromagnetic", "kind_of_order_is_decided_in_this_method": false}, "notes_on_the_results": {"notes": ["In 10²¹ V/m², Vzz comes out as +5.34 (asymmetry 0.22) at Yb. That isn't given as a value, since the f shell may be partly filled, and this calculation can't be relied on for which of its orbitals are filled.", "By Löwdin's projections, N's p orbital along the axis of Vzz holds 1.57 electrons, and the two across it 1.30 each on average. These counts move charge from anions to cations, so they compare only between sites with like neighbours, and to about 0.03 electron. In our tests such counts followed large changes of a gradient, but not always those of about 10%.", "The remaining notes are on the crystal's structure and ground state.", "Another structure of this formula, a measured one (COD 1562665) in space group C222_1, lies 7 meV per atom below the crystal.", "The magnetic order is undecided, since the lowest states are too close to rank with confidence."]}, "run_times": {"this_property": ["r²SCAN single point with electric field gradients (25 atoms, 6×6×6 k-mesh, spin-polarised): 41 s on 16 vCPUs (AMD EPYC).", "r²SCAN single point (25 atoms, 6×6×6 k-mesh, spin-polarised): 2.3 min on 16 vCPUs (Intel Xeon).", "Together these used 48 vCPU-minutes."]}}